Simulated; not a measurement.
{"formula": "Na2BeB2O5", "space_group": "C2/c", "property": "point defect", "of": {"defect": "Li on Be's site"}, "method": {"name": "HSE06 supercell at one k-point, with the atoms held where r²SCAN left them after a search in PBEsol, and corrected for its size", "program": "VASP 6.6.1, with our DFT code for the band gap and the permittivities, and pydefect 0.10.1 for the correction", "known_error": "Only two deep acceptors' levels were checked, which were 0.06 and 0.13 eV deeper than measured; it binds localised holes less deeply than our study in r²SCAN, by up to 2 eV in the widest gaps."}, "notes": ["Charges from +3 to −1 were calculated, in a supercell of 80 atoms whose images lie 9.7 Å apart. There, at one mean-value k-point, away from Γ, VASP relaxed 14 defect structures with PBEsol, and then, with r²SCAN, the best at each charge that the defect held. A relaxation stops, often at its first step in the second functional, once it is predicted to gain under 4 meV more in the first or 8 meV in the second, and that gain is counted. One that runs out of steps may have up to 50 meV left. The size correction (after Kumagai and Oba) uses a static permittivity of 4.6 to 6.1 by axis.", "This Li has no valence electron left to give once the defect's charge is −1, so at +1 the further holes are on the host's atoms. Only the nearest neighbours are listed, so longer bonds may be left out.", "The remaining notes are on the crystal's structure and ground state.", "The gap in r²SCAN is typically 20 to 30% too narrow, by our tests."], "caution": "Some of these results are doubtful; see the notes after them.", "structure": {"cell": {"a": 5.782, "b": 8.143, "c": 8.868, "beta": 100.28}, "sites": [["Na", "8f", 0.0148, 0.1948, 0.0749], ["Be", "4e", 0, 0.7904, 0.25], ["B", "8f", 0.1652, 0.4928, 0.6768], ["O", "4e", 0, 0.4267, 0.25], ["O", "8f", 0.1559, 0.3277, 0.6588], ["O", "8f", 0.1697, 0.0888, 0.8722]], "relaxed_in": "r²SCAN", "starting_structure": "a measured one from the Crystallography Open Database"}, "values": {"host_band_gap_eV": 6.76, "stable_charges": [1, 0, -1], "further_charges_may_be_stable": true, "transition_levels": [{"charges": "+1/0", "above_valence_band_eV": 1.2, "below_conduction_band_eV": 5.56}, {"charges": "0/-1", "above_valence_band_eV": 1.37, "below_conduction_band_eV": 5.39}]}, "ground_state": {"method": "r²SCAN", "program": "our DFT code", "energy_above_hull_meV_per_atom": 0, "magnetic_order": "none"}, "notes_on_the_results": {"notes": ["VASP then ran HSE06 on three of the defect's structures and on the perfect cell, with the atoms held. Those are the states that were stable in r²SCAN or might become so, and the hybrid hasn't tested any other charge. The valence-band top is the perfect cell's highest level, moved by r²SCAN's step from its k-point to the true top, and the gap of 6.8 eV is HSE06's by our DFT code.", "As the Fermi level rises through the gap, the defect's charge goes from +1 to 0, then −1. (+1/0) lies 1.20 eV above the valence-band top and 5.56 eV below the conduction-band bottom. (0/−1) lies 1.37 eV above the valence-band top and 5.39 eV below the conduction-band bottom.", "Counting from the valence-band top, the study from r²SCAN's energies, in the same gap, has (0/−1) at 2.63 eV. That study's energy at a charge of 0 isn't plain r²SCAN's, whose self-interaction tends to spread a carrier. The trapped hole's energy is taken from its orbital, as calculated in the same structure without that carrier.", "At a charge of −1, it has 4 O at 1.85 to 1.91 Å, where Be had 4 O at 1.64 Å. At a charge of 0, with one unpaired electron and 87% of the atoms' spin on two O, it has 4 O at 1.82 to 2.02 Å, where Be had 4 O at 1.64 Å. At a charge of +1, it has 4 O at 1.80 to 1.91 Å, where Be had 4 O at 1.64 Å, and lies 0.4 Å off the site, and 2 O atoms have moved 0.7 Å off their sites, and two O have formed a bond of 1.49 Å.", "At a charge of +1, HSE06 leaves a force of 0.8 eV/Å, net of any in the perfect cell, on an atom, so that state might gain up to some tenths of an eV by relaxing. With self-interaction taken out, the study in r²SCAN traps a hole 2.63 eV from the valence-band top, at a charge of 0. Methods can differ by half an eV or more on such a carrier, even on one structure.", "No starting structure put a second hole into the first one's distortion, so a state with two may lie lower than any here, which would deepen its level or add one.", "The charge 0 is stable by only 0.09 eV, which is within this method's error, so it may not be stable at all. In the study in r²SCAN, the last hole at a charge of +1 is bound hardly more deeply, if at all, than one that traps itself in the perfect crystal, which gains 1.08 eV with its self-interaction avoided. So it may belong or pass to the host, and that charge may not be stable. HSE06 often makes so wide a gap too narrow, by a few tenths of an eV or, in the widest, by over 2 eV, so levels may lie further from one edge or both than is given, and one just inside the true gap may be missed."]}, "run_times": {"this_property": ["Our DFT code, r²SCAN single point (20 atoms, 42 k-points): 16 s on 4 vCPUs (Intel Xeon).", "Our DFT code, HSE06 single point with band energies (20 atoms, 30 k-points, bands at 2 k-points): 78 s on 16 vCPUs (Intel Xeon).", "Our DFT code, r²SCAN single point with band energies (20 atoms, 108 k-points, bands at 4 k-points): 22 s on 4 vCPUs (Intel Xeon).", "Our DFT code, r²SCAN DFPT Γ-point phonons, permittivity and Born charges with their ground state (20 atoms, 42 k-points, further k-points of its own for the field's response): 41 s on 16 vCPUs (Intel Xeon).", "pydefect, finite-size charge corrections, 23 runs: 1 to 2 s each on 4 vCPUs (AMD EPYC), summing to 43 s.", "Its runs, timed or not, include those on the perfect crystal, and the semilocal search for the defect's structures."]}}